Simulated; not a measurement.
{"material": "amorphous Si₀.₈Ti₀.₂O₁.₇₁N₀.₁₉ on GaSb", "family": "amorphous insulators on silicon, germanium and other cubic channels", "design": {"channel": "GaSb", "host": "Si", "guest": "Ti", "share": 0.2, "nitrogen": 0.1}, "what": "one periodic stack of amorphous Si₀.₈Ti₀.₂O₁.₇₁N₀.₁₉ and GaSb(001), with two interfaces", "formula": "Ga48Ti12N12O114Sb40Si48", "method": "A stack is periodic, with two abrupt interfaces on GaSb(001), and has no native oxide, interlayer, hydrogen or fixed charge. Both of the channel's faces end in Ga. The insulator has just enough extra anions to take the electrons of the faces' cut bonds. The insulator was melted and quenched between the faces by the learned potential PET-MAD, with every mass set to 25 u, under restraints that keep the channel whole, its back bonds free of anions, the anions apart and the film unpolarised. Then r²SCAN relaxed it for up to about eight steps at one k-point, with the channel's inner planes held, and lined up the two sides by the potentials at their atoms. The insulator's edges are medians over 6 cells of the glass alone, which PET-MAD quenched and r²SCAN relaxed. They are from PBE0 with 1/ε∞ of exact exchange, in one snapshot of PET-MAD's zero-point and 300 K vibrations. The channel's edges are HSE06's at r²SCAN's lattice, with the valence edge raised as spin–orbit coupling raises r²SCAN's. The code is our DFT code, but for the channel's lattice and spin–orbit shift and the glass's ε∞, which are VASP's.", "check_against_measurements": {"summary": "This method failed its check, against internal photoemission from one group on 12 channels and photoemission from seven groups on silicon. Between channels, a change in the insulator's conduction edge over the channel's valence edge was 0.68 eV off (root mean square), where 0.5 was allowed and predicting no change gives 0.70. A change of insulator was 0.69 eV off for electrons, against 0.64, and 0.87 for holes, against 0.92. Without silica, both were about twice as far off as predicting no change. Against internal photoemission, the conduction edges of insulators other than silica lay 0.5 eV too low on silicon, on average, and 0.5 eV too high on germanium. Barriers for holes were 0.7 eV too high on average, and Al₂O₃'s and HfO₂'s on silicon 0.9 to 2.3 eV too high. Nine of the alloy channels weren't compared, SiGe among them. The channel's gap, which the barrier for electrons subtracts, is unchecked, as are the density, the permittivity and the bonds.", "properties": {}}, "caveats": ["The potential feels no long-range field, and it sets where the ions near the interface end up, and so the interface's dipole. Melting eight pairs again in r²SCAN moved their mean barriers by up to 0.7 eV, and the standard errors leave that out.", "A stack has a gap if r²SCAN gives it over 0.3 eV at its one k-point. The others are averaged in, and the mean is unsound if they are the majority.", "By our own rule, a cell is partly crystallised if its cations' strongest Bragg peak is over half a perfect crystal's. Glassy ones have 0.15 to 0.4 of it, and some lie between.", "The hybrid's gaps of these glasses can miss those of real films by about 2 eV either way. Silica's is 9.9 eV against a measured 8.9 (Afanas'ev and Stesmans, 2000)."], "this_stack": {"electron_barrier_ev": 2.726, "hole_barrier_ev": 3.632, "r2scan_gap_at_one_k_point_ev": 0.072}, "mean_of_all_stacks": {"electron_barrier_ev": 2.728, "hole_barrier_ev": 3.629, "percent_with_a_gap": 70.0}, "partly_crystallised": false, "strongest_bragg_peak_of_the_cations": 0.188, "mean_atom_of_the_channel_faces": {"bonds_to_insulator_anions": 1.812, "bonds_to_insulator_cations": 0.188, "bonds_along_the_face": 0.0, "share_with_under_four_bonds": 0.25}, "largest_force_left_ev_angstrom": 0.186, "quench_ps": 13.8, "structure_from_learned_potential": {"lattice_angstrom": [[12.272, 0.0, 0.0], [0.0, 12.272, 0.0], [0.0, 0.0, 35.125]], "sites_fractional": [["Ga", 0.9635, 0.0267, 0.44], ["Ga", 0.2593, 0.2657, 0.4319], ["Ga", 0.97, 0.4626, 0.4341], ["Ga", 0.2948, 0.8029, 0.4363], ["Ga", 0.4991, 0.9822, 0.4366], ["Ga", 0.7782, 0.2679, 0.4294], ["Ga", 0.4877, 0.4639, 0.452], ["Ga", 0.761, 0.8111, 0.4344], ["Sb", 0.1222, 0.3771, 0.3902], ["Sb", 0.3801, 0.1234, 0.3949], ["Sb", 0.1147, 0.8879, 0.4019], ["Sb", 0.3798, 0.6203, 0.4026], ["Sb", 0.6218, 0.3816, 0.3969], ["Sb", 0.8777, 0.1329, 0.383], ["Sb", 0.6181, 0.879, 0.386], ["Sb", 0.8674, 0.6305, 0.3976], ["Ga", 0.0085, 0.2557, 0.3451], ["Ga", 0.2471, 0.001, 0.3524], ["Ga", 0.001, 0.7486, 0.3533], ["Ga", 0.2546, 0.5073, 0.3514], ["Ga", 0.5014, 0.2505, 0.3511], ["Ga", 0.7491, 0.0004, 0.3459], ["Ga", 0.4934, 0.7383, 0.3502], ["Ga", 0.7496, 0.5068, 0.3512], ["Sb", 0.125, 0.125, 0.3057], ["Sb", 0.375, 0.375, 0.3057], ["Sb", 0.125, 0.625, 0.3057], ["Sb", 0.375, 0.875, 0.3057], ["Sb", 0.625, 0.125, 0.3057], ["Sb", 0.875, 0.375, 0.3057], ["Sb", 0.625, 0.625, 0.3057], ["Sb", 0.875, 0.875, 0.3057], ["Ga", 0.0, 0.0, 0.262], ["Ga", 0.25, 0.25, 0.262], ["Ga", 0.0, 0.5, 0.262], ["Ga", 0.25, 0.75, 0.262], ["Ga", 0.5, 0.0, 0.262], ["Ga", 0.75, 0.25, 0.262], ["Ga", 0.5, 0.5, 0.262], ["Ga", 0.75, 0.75, 0.262], ["Sb", 0.125, 0.375, 0.2184], ["Sb", 0.375, 0.125, 0.2184], ["Sb", 0.125, 0.875, 0.2184], ["Sb", 0.375, 0.625, 0.2184], ["Sb", 0.625, 0.375, 0.2184], ["Sb", 0.875, 0.125, 0.2184], ["Sb", 0.625, 0.875, 0.2184], ["Sb", 0.875, 0.625, 0.2184], ["Ga", 0.0, 0.25, 0.1747], ["Ga", 0.25, 0.0, 0.1747], ["Ga", 0.0, 0.75, 0.1747], ["Ga", 0.25, 0.5, 0.1747], ["Ga", 0.5, 0.25, 0.1747], ["Ga", 0.75, 0.0, 0.1747], ["Ga", 0.5, 0.75, 0.1747], ["Ga", 0.75, 0.5, 0.1747], ["Sb", 0.125, 0.125, 0.131], ["Sb", 0.375, 0.375, 0.131], ["Sb", 0.125, 0.625, 0.131], ["Sb", 0.375, 0.875, 0.131], ["Sb", 0.625, 0.125, 0.131], ["Sb", 0.875, 0.375, 0.131], ["Sb", 0.625, 0.625, 0.131], ["Sb", 0.875, 0.875, 0.131], ["Ga", 0.9987, 0.9985, 0.089], ["Ga", 0.2579, 0.2466, 0.087], ["Ga", 0.9994, 0.5007, 0.0883], ["Ga", 0.2507, 0.748, 0.0871], ["Ga", 0.494, 0.0018, 0.0866], ["Ga", 0.7411, 0.2574, 0.0876], ["Ga", 0.5047, 0.4946, 0.0846], ["Ga", 0.7483, 0.7535, 0.087], ["Sb", 0.1332, 0.3861, 0.0469], ["Sb", 0.4006, 0.1461, 0.0421], ["Sb", 0.1182, 0.8687, 0.0465], ["Sb", 0.3702, 0.6196, 0.0431], ["Sb", 0.6266, 0.3711, 0.039], ["Sb", 0.8609, 0.1198, 0.05], ["Sb", 0.618, 0.8703, 0.0436], ["Sb", 0.8849, 0.6344, 0.0452], ["Ga", 0.0307, 0.2172, 0.024], ["Ga", 0.2301, 0.0375, 0.0249], ["Ga", 0.9934, 0.7571, 0.9949], ["Ga", 0.2674, 0.4825, 0.9952], ["Ga", 0.487, 0.3302, 0.975], ["Ga", 0.7354, 0.0085, 0.0009], ["Ga", 0.5252, 0.7093, 0.0015], ["Ga", 0.7578, 0.5162, 0.0028], ["O", 0.7097, 0.3359, 0.7255], ["O", 0.7697, 0.1722, 0.4713], ["O", 0.4351, 0.1219, 0.5935], ["N", 0.6455, 0.4459, 0.6553], ["O", 0.5333, 0.8845, 0.651], ["O", 0.9797, 0.603, 0.7374], ["O", 0.4646, 0.9669, 0.5351], ["O", 0.1448, 0.6601, 0.8968], ["Si", 0.5219, 0.7177, 0.5815], ["O", 0.9207, 0.3787, 0.8304], ["O", 0.2819, 0.9724, 0.573], ["Si", 0.9419, 0.2875, 0.5727], ["O", 0.4938, 0.3399, 0.8678], ["Si", 0.8232, 0.6885, 0.8431], ["Si", 0.7515, 0.1055, 0.5561], ["Si", 0.6346, 0.5282, 0.943], ["O", 0.9315, 0.6969, 0.4821], ["O", 0.1665, 0.7194, 0.7579], ["O", 0.5902, 0.6119, 0.9112], ["O", 0.6293, 0.7943, 0.593], ["O", 0.5974, 0.8505, 0.7903], ["O", 0.5663, 0.0569, 0.7933], ["N", 0.9592, 0.4224, 0.5916], ["Si", 0.4184, 0.4791, 0.7162], ["O", 0.2589, 0.2264, 0.77], ["Si", 0.4435, 0.4109, 0.8333], ["O", 0.2851, 0.786, 0.8373], ["O", 0.1507, 0.39, 0.7951], ["Si", 0.1343, 0.2727, 0.7738], ["Si", 0.5884, 0.1341, 0.9431], ["Si", 0.0373, 0.6253, 0.4947], ["O", 0.8878, 0.3464, 0.4564], ["Ti", 0.9684, 0.9127, 0.8453], ["Si", 0.5721, 0.9482, 0.8197], ["O", 0.1717, 0.7323, 0.5782], ["N", 0.6814, 0.1248, 0.7292], ["Si", 0.6257, 0.5819, 0.8109], ["O", 0.1963, 0.5981, 0.818], ["O", 0.3609, 0.8475, 0.6955], ["Si", 0.6628, 0.4458, 0.7024], ["O", 0.7318, 0.6183, 0.6132], ["Ti", 0.1536, 0.7348, 0.8529], ["O", 0.1792, 0.0769, 0.8784], ["Si", 0.7521, 0.7375, 0.5954], ["Si", 0.3782, 0.2764, 0.7596], ["O", 0.8489, 0.7273, 0.6856], ["O", 0.7935, 0.9559, 0.9158], ["O", 0.6296, 0.1557, 0.5499], ["Si", 0.5961, 0.3358, 0.8975], ["O", 0.5633, 0.6555, 0.5439], ["Ti", 0.0254, 0.9369, 0.7164], ["Si", 0.3408, 0.2931, 0.4992], ["Ti", 0.7992, 0.4508, 0.8454], ["O", 0.8896, 0.6675, 0.8035], ["O", 0.8613, 0.8127, 0.8568], ["Si", 0.5576, 0.0956, 0.75], ["Si", 0.1965, 0.9592, 0.8991], ["O", 0.753, 0.5363, 0.7164], ["O", 0.4375, 0.3353, 0.7954], ["N", 0.0039, 0.3288, 0.5292], ["O", 0.2959, 0.8181, 0.5225], ["O", 0.9869, 0.1214, 0.4797], ["O", 0.5882, 0.6433, 0.7728], ["N", 0.7739, 0.5151, 0.9485], ["O", 0.0559, 0.1864, 0.7968], ["N", 0.8443, 0.2085, 0.5521], ["Ti", 0.9148, 0.2369, 0.4995], ["Ti", 0.2873, 0.6665, 0.7748], ["O", 0.4765, 0.1876, 0.9586], ["N", 0.3172, 0.601, 0.5395], ["O", 0.1695, 0.9772, 0.944], ["Si", 0.0743, 0.0584, 0.9606], ["O", 0.9849, 0.5765, 0.9393], ["O", 0.9353, 0.0035, 0.8046], ["O", 0.5097, 0.6158, 0.6151], ["O", 0.4256, 0.1987, 0.5116], ["O", 0.7162, 0.4871, 0.8049], ["O", 0.6417, 0.8146, 0.9069], ["O", 0.1065, 0.4533, 0.8635], ["O", 0.6226, 0.0799, 0.6516], ["O", 0.6686, 0.127, 0.9798], ["O", 0.9264, 0.4023, 0.9032], ["Si", 0.8809, 0.5245, 0.9174], ["Ti", 0.8028, 0.6831, 0.509], ["N", 0.8485, 0.581, 0.8738], ["N", 0.7394, 0.9336, 0.6793], ["O", 0.4522, 0.749, 0.8807], ["Si", 0.9531, 0.1144, 0.7796], ["O", 0.4845, 0.7559, 0.9549], ["O", 0.7157, 0.7634, 0.4805], ["O", 0.9572, 0.9103, 0.6716], ["O", 0.094, 0.5894, 0.6286], ["O", 0.8182, 0.9593, 0.4515], ["N", 0.5676, 0.408, 0.9382], ["O", 0.9377, 0.4958, 0.665], ["Si", 0.3895, 0.5527, 0.6294], ["Si", 0.0348, 0.4504, 0.5512], ["O", 0.3313, 0.3744, 0.5339], ["O", 0.1694, 0.9251, 0.7092], ["O", 0.3578, 0.3686, 0.9939], ["O", 0.3641, 0.3606, 0.7249], ["O", 0.196, 0.5207, 0.9523], ["Si", 0.2467, 0.885, 0.6748], ["O", 0.3982, 0.8883, 0.4549], ["Si", 0.6706, 0.9403, 0.8991], ["O", 0.9928, 0.564, 0.533], ["O", 0.8789, 0.7987, 0.9646], ["O", 0.1075, 0.3707, 0.6438], ["N", 0.1173, 0.1132, 0.0017], ["Ti", 0.4917, 0.1115, 0.5456], ["Si", 0.6112, 0.5339, 0.5324], ["O", 0.4227, 0.8011, 0.5804], ["O", 0.621, 0.4709, 0.574], ["O", 0.6897, 0.6761, 0.836], ["O", 0.5473, 0.4709, 0.7248], ["O", 0.4584, 0.1781, 0.746], ["O", 0.1148, 0.7129, 0.9703], ["Si", 0.3803, 0.8446, 0.8624], ["O", 0.1769, 0.7939, 0.6512], ["Ti", 0.88, 0.5875, 0.6999], ["O", 0.5839, 0.0134, 0.9231], ["O", 0.1391, 0.7029, 0.5038], ["O", 0.0092, 0.2121, 0.6024], ["O", 0.6132, 0.5854, 0.9865], ["O", 0.1108, 0.8736, 0.8788], ["Si", 0.8425, 0.8472, 0.6682], ["O", 0.7008, 0.388, 0.8761], ["O", 0.5389, 0.9937, 0.7159], ["O", 0.6306, 0.2123, 0.9083], ["Si", 0.0029, 0.3714, 0.8666], ["Si", 0.5407, 0.7337, 0.9144], ["Si", 0.5334, 0.7593, 0.7649], ["Si", 0.6435, 0.5173, 0.6171], ["O", 0.4536, 0.929, 0.8387], ["O", 0.9647, 0.9869, 0.9634], ["N", 0.9942, 0.0776, 0.7348], ["O", 0.285, 0.9911, 0.6509], ["Si", 0.8495, 0.9247, 0.9568], ["O", 0.549, 0.7848, 0.72], ["O", 0.5391, 0.4767, 0.5002], ["Si", 0.1941, 0.4676, 0.8294], ["Si", 0.0258, 0.4718, 0.6319], ["O", 0.5156, 0.5225, 0.828], ["Si", 0.7801, 0.2275, 0.7327], ["O", 0.4041, 0.5073, 0.6716], ["O", 0.3172, 0.4412, 0.8429], ["O", 0.0737, 0.1718, 0.6703], ["O", 0.0721, 0.2866, 0.7332], ["O", 0.2304, 0.2399, 0.482], ["O", 0.0506, 0.7904, 0.8204], ["Si", 0.0053, 0.1947, 0.7083], ["Ti", 0.0049, 0.7112, 0.7711], ["O", 0.0511, 0.2507, 0.8679], ["O", 0.7344, 0.5531, 0.5161], ["Si", 0.1048, 0.2417, 0.6325], ["O", 0.8062, 0.8285, 0.6234], ["O", 0.6606, 0.965, 0.8535], ["Ti", 0.3027, 0.0751, 0.6093], ["O", 0.6084, 0.0273, 0.4686], ["O", 0.0675, 0.5319, 0.4647], ["Si", 0.1812, 0.6896, 0.6215], ["Si", 0.4893, 0.8726, 0.693], ["O", 0.4055, 0.7604, 0.7758], ["Si", 0.7355, 0.0421, 0.4772], ["O", 0.3501, 0.5631, 0.744], ["O", 0.3807, 0.3562, 0.4588], ["O", 0.9673, 0.835, 0.7477], ["O", 0.1607, 0.4585, 0.5637], ["Ti", 0.6654, 0.9482, 0.6285], ["Si", 0.2345, 0.7051, 0.537], ["Si", 0.6629, 0.0385, 0.6925], ["O", 0.9728, 0.0386, 0.8748], ["O", 0.7695, 0.0193, 0.5208], ["O", 0.3179, 0.9128, 0.8953], ["O", 0.2172, 0.1948, 0.6155], ["O", 0.8453, 0.1956, 0.7729], ["Si", 0.0597, 0.1328, 0.8859], ["O", 0.8167, 0.7407, 0.5565], ["O", 0.8779, 0.2296, 0.7007], ["Si", 0.1128, 0.615, 0.9394], ["O", 0.7429, 0.0257, 0.5929], ["Si", 0.2915, 0.4808, 0.5573], ["Si", 0.3667, 0.8913, 0.5512], ["O", 0.3034, 0.6493, 0.6313], ["O", 0.0494, 0.1567, 0.9313], ["O", 0.3541, 0.4622, 0.5991]]}, "structure_after_r2scan": {"lattice_angstrom": [[12.272, 0.0, 0.0], [0.0, 12.272, 0.0], [0.0, 0.0, 35.125]], "sites_fractional": [["Ga", 0.9663, 0.0229, 0.4381], ["Ga", 0.2603, 0.2674, 0.4297], ["Ga", 0.9683, 0.4595, 0.4321], ["Ga", 0.2908, 0.8011, 0.4421], ["Ga", 0.5012, 0.9854, 0.4346], ["Ga", 0.7781, 0.2661, 0.4274], ["Ga", 0.4866, 0.4671, 0.4508], ["Ga", 0.7637, 0.809, 0.4335], ["Sb", 0.1223, 0.3767, 0.3885], ["Sb", 0.3817, 0.1254, 0.3934], ["Sb", 0.1171, 0.8852, 0.4032], ["Sb", 0.3773, 0.6227, 0.4049], ["Sb", 0.6219, 0.382, 0.3967], ["Sb", 0.8788, 0.1314, 0.3819], ["Sb", 0.6195, 0.8763, 0.3852], ["Sb", 0.8669, 0.6306, 0.3968], ["Ga", 0.0081, 0.255, 0.3444], ["Ga", 0.2465, 0.0004, 0.3529], ["Ga", 0.0023, 0.7496, 0.3537], ["Ga", 0.2561, 0.5097, 0.3519], ["Ga", 0.5032, 0.2525, 0.3505], ["Ga", 0.7485, 0.9999, 0.3459], ["Ga", 0.491, 0.7364, 0.3509], ["Ga", 0.7482, 0.5058, 0.3511], ["Sb", 0.125, 0.125, 0.3057], ["Sb", 0.375, 0.375, 0.3057], ["Sb", 0.125, 0.625, 0.3057], ["Sb", 0.375, 0.875, 0.3057], ["Sb", 0.625, 0.125, 0.3057], ["Sb", 0.875, 0.375, 0.3057], ["Sb", 0.625, 0.625, 0.3057], ["Sb", 0.875, 0.875, 0.3057], ["Ga", 0.0, 0.0, 0.262], ["Ga", 0.25, 0.25, 0.262], ["Ga", 0.0, 0.5, 0.262], ["Ga", 0.25, 0.75, 0.262], ["Ga", 0.5, 0.0, 0.262], ["Ga", 0.75, 0.25, 0.262], ["Ga", 0.5, 0.5, 0.262], ["Ga", 0.75, 0.75, 0.262], ["Sb", 0.125, 0.375, 0.2184], ["Sb", 0.375, 0.125, 0.2184], ["Sb", 0.125, 0.875, 0.2184], ["Sb", 0.375, 0.625, 0.2184], ["Sb", 0.625, 0.375, 0.2184], ["Sb", 0.875, 0.125, 0.2184], ["Sb", 0.625, 0.875, 0.2184], ["Sb", 0.875, 0.625, 0.2184], ["Ga", 0.0, 0.25, 0.1747], ["Ga", 0.25, 0.0, 0.1747], ["Ga", 0.0, 0.75, 0.1747], ["Ga", 0.25, 0.5, 0.1747], ["Ga", 0.5, 0.25, 0.1747], ["Ga", 0.75, 0.0, 0.1747], ["Ga", 0.5, 0.75, 0.1747], ["Ga", 0.75, 0.5, 0.1747], ["Sb", 0.125, 0.125, 0.131], ["Sb", 0.375, 0.375, 0.131], ["Sb", 0.125, 0.625, 0.131], ["Sb", 0.375, 0.875, 0.131], ["Sb", 0.625, 0.125, 0.131], ["Sb", 0.875, 0.375, 0.131], ["Sb", 0.625, 0.625, 0.131], ["Sb", 0.875, 0.875, 0.131], ["Ga", 0.9974, 1.0, 0.0886], ["Ga", 0.2578, 0.2467, 0.0868], ["Ga", 0.998, 0.5026, 0.088], ["Ga", 0.2503, 0.7483, 0.0868], ["Ga", 0.4948, 0.0016, 0.0864], ["Ga", 0.7401, 0.2596, 0.0876], ["Ga", 0.5033, 0.4951, 0.0844], ["Ga", 0.7474, 0.7537, 0.0864], ["Sb", 0.1318, 0.3853, 0.0462], ["Sb", 0.4046, 0.1499, 0.041], ["Sb", 0.119, 0.8714, 0.0452], ["Sb", 0.3682, 0.6178, 0.0417], ["Sb", 0.6216, 0.3666, 0.0376], ["Sb", 0.8579, 0.12, 0.0484], ["Sb", 0.6171, 0.8696, 0.0417], ["Sb", 0.8824, 0.6332, 0.0433], ["Ga", 0.0285, 0.218, 0.0219], ["Ga", 0.2326, 0.0416, 0.0236], ["Ga", 0.9913, 0.7602, 0.9943], ["Ga", 0.2614, 0.4825, 0.9942], ["Ga", 0.4726, 0.3298, 0.9641], ["Ga", 0.7299, 0.0113, 0.9994], ["Ga", 0.5225, 0.7064, 0.9997], ["Ga", 0.7535, 0.5144, 0.0008], ["O", 0.7142, 0.3347, 0.7236], ["O", 0.7718, 0.1694, 0.4688], ["O", 0.4261, 0.1199, 0.587], ["N", 0.6472, 0.4399, 0.6527], ["O", 0.5413, 0.8802, 0.6478], ["O", 0.9775, 0.5993, 0.7368], ["O", 0.4686, 0.9602, 0.531], ["O", 0.1461, 0.6629, 0.8955], ["Si", 0.527, 0.7135, 0.5789], ["O", 0.9303, 0.388, 0.8279], ["O", 0.2803, 0.9625, 0.5665], ["Si", 0.9403, 0.2887, 0.5704], ["O", 0.5063, 0.3322, 0.8625], ["Si", 0.8204, 0.6934, 0.8413], ["Si", 0.7549, 0.1029, 0.5539], ["Si", 0.6332, 0.5279, 0.9404], ["O", 0.9381, 0.6915, 0.4805], ["O", 0.1646, 0.7114, 0.7558], ["O", 0.5878, 0.6117, 0.9088], ["O", 0.6344, 0.7901, 0.5895], ["O", 0.5929, 0.8487, 0.7873], ["O", 0.5733, 0.055, 0.7907], ["N", 0.9635, 0.424, 0.588], ["Si", 0.4187, 0.4731, 0.7133], ["O", 0.2614, 0.2233, 0.7675], ["Si", 0.4502, 0.4069, 0.8302], ["O", 0.2874, 0.789, 0.8361], ["O", 0.1584, 0.389, 0.7936], ["Si", 0.1381, 0.2723, 0.7724], ["Si", 0.5859, 0.1327, 0.9389], ["Si", 0.0464, 0.621, 0.4912], ["O", 0.8881, 0.3435, 0.4545], ["Ti", 0.9714, 0.9124, 0.8438], ["Si", 0.5726, 0.9463, 0.8173], ["O", 0.1802, 0.7246, 0.5718], ["N", 0.6834, 0.1253, 0.7262], ["Si", 0.6272, 0.5833, 0.8083], ["O", 0.2054, 0.5946, 0.817], ["O", 0.3642, 0.8474, 0.6891], ["Si", 0.664, 0.4419, 0.6999], ["O", 0.7359, 0.6148, 0.6118], ["Ti", 0.1572, 0.7349, 0.8513], ["O", 0.1775, 0.0805, 0.8769], ["Si", 0.7567, 0.7339, 0.5942], ["Si", 0.3802, 0.2728, 0.7566], ["O", 0.8505, 0.7271, 0.6853], ["O", 0.7933, 0.9583, 0.9144], ["O", 0.6305, 0.1476, 0.5484], ["Si", 0.6062, 0.3324, 0.8934], ["O", 0.5656, 0.6503, 0.5411], ["Ti", 0.0302, 0.9346, 0.7146], ["Si", 0.3483, 0.2859, 0.4958], ["Ti", 0.8052, 0.4559, 0.8421], ["O", 0.8851, 0.6721, 0.8013], ["O", 0.8603, 0.8166, 0.855], ["Si", 0.5609, 0.0936, 0.7475], ["Si", 0.1964, 0.9627, 0.8973], ["O", 0.7525, 0.5348, 0.7133], ["O", 0.4408, 0.3366, 0.791], ["N", 0.0058, 0.3255, 0.5268], ["O", 0.3096, 0.8053, 0.5163], ["O", 0.9891, 0.1189, 0.477], ["O", 0.5883, 0.6418, 0.7698], ["N", 0.7725, 0.5174, 0.9461], ["O", 0.0595, 0.1863, 0.7952], ["N", 0.8437, 0.2094, 0.5488], ["Ti", 0.9176, 0.2337, 0.4971], ["Ti", 0.2863, 0.6585, 0.7719], ["O", 0.4697, 0.1873, 0.9495], ["N", 0.3212, 0.586, 0.5327], ["O", 0.1666, 0.9774, 0.942], ["Si", 0.0732, 0.0587, 0.9598], ["O", 0.9827, 0.5845, 0.9372], ["O", 0.9416, 0.0017, 0.8024], ["O", 0.5151, 0.612, 0.6126], ["O", 0.434, 0.1881, 0.5037], ["O", 0.7211, 0.4919, 0.8018], ["O", 0.646, 0.8129, 0.9068], ["O", 0.1154, 0.4495, 0.8629], ["O", 0.6271, 0.0759, 0.6485], ["O", 0.6564, 0.1249, 0.9777], ["O", 0.9294, 0.4094, 0.901], ["Si", 0.8802, 0.5299, 0.9154], ["Ti", 0.81, 0.6818, 0.508], ["N", 0.8479, 0.5854, 0.8714], ["N", 0.744, 0.9344, 0.6775], ["O", 0.4565, 0.7564, 0.8786], ["Si", 0.9582, 0.113, 0.7778], ["O", 0.4835, 0.7552, 0.9531], ["O", 0.722, 0.7625, 0.4801], ["O", 0.9606, 0.909, 0.6699], ["O", 0.0987, 0.5877, 0.6233], ["O", 0.8207, 0.9565, 0.4492], ["N", 0.5703, 0.4057, 0.9333], ["O", 0.9417, 0.5007, 0.662], ["Si", 0.3945, 0.5485, 0.6265], ["Si", 0.0454, 0.4443, 0.5487], ["O", 0.3456, 0.3608, 0.5324], ["O", 0.1725, 0.9192, 0.7042], ["O", 0.3538, 0.3715, 0.9879], ["O", 0.3663, 0.353, 0.7205], ["O", 0.1914, 0.5254, 0.9516], ["Si", 0.2491, 0.8833, 0.6691], ["O", 0.3955, 0.8958, 0.4506], ["Si", 0.6718, 0.9381, 0.897], ["O", 0.0131, 0.5611, 0.5306], ["O", 0.8761, 0.8008, 0.9638], ["O", 0.1077, 0.3696, 0.6409], ["N", 0.1178, 0.1146, 0.0004], ["Ti", 0.493, 0.1056, 0.5412], ["Si", 0.6176, 0.53, 0.5302], ["O", 0.4262, 0.7953, 0.5768], ["O", 0.628, 0.4678, 0.5717], ["O", 0.6871, 0.6796, 0.8336], ["O", 0.5476, 0.466, 0.7217], ["O", 0.4591, 0.1727, 0.7437], ["O", 0.1126, 0.7212, 0.9682], ["Si", 0.3817, 0.8502, 0.8607], ["O", 0.1821, 0.7923, 0.6444], ["Ti", 0.8808, 0.5863, 0.6985], ["O", 0.5817, 0.0124, 0.9188], ["O", 0.1506, 0.6991, 0.4968], ["O", 0.9993, 0.2132, 0.602], ["O", 0.6082, 0.5805, 0.9842], ["O", 0.1138, 0.8763, 0.8756], ["Si", 0.8454, 0.8465, 0.6676], ["O", 0.711, 0.3857, 0.8727], ["O", 0.5417, 0.9922, 0.7125], ["O", 0.6398, 0.2099, 0.9058], ["Si", 0.0067, 0.3743, 0.8654], ["Si", 0.5418, 0.7347, 0.9129], ["Si", 0.5305, 0.7566, 0.7621], ["Si", 0.6476, 0.5136, 0.6151], ["O", 0.4521, 0.9338, 0.8354], ["O", 0.9627, 0.9891, 0.963], ["N", 0.0013, 0.0769, 0.7331], ["O", 0.2829, 0.9901, 0.6445], ["Si", 0.8477, 0.9271, 0.9558], ["O", 0.5478, 0.7823, 0.7171], ["O", 0.5479, 0.4707, 0.4978], ["Si", 0.2023, 0.4644, 0.8287], ["Si", 0.0281, 0.4723, 0.6287], ["O", 0.5191, 0.5203, 0.8251], ["Si", 0.784, 0.2259, 0.7306], ["O", 0.4038, 0.5056, 0.669], ["O", 0.3248, 0.4344, 0.8419], ["O", 0.0774, 0.172, 0.6685], ["O", 0.0753, 0.2871, 0.7317], ["O", 0.2346, 0.2372, 0.4797], ["O", 0.0523, 0.7866, 0.8187], ["Si", 0.01, 0.1942, 0.7068], ["Ti", 0.0042, 0.7094, 0.77], ["O", 0.0444, 0.2501, 0.8666], ["O", 0.7408, 0.5518, 0.514], ["Si", 0.1014, 0.2403, 0.6298], ["O", 0.8072, 0.825, 0.6228], ["O", 0.6619, 0.9575, 0.851], ["Ti", 0.2942, 0.0708, 0.6022], ["O", 0.6122, 0.0241, 0.4667], ["O", 0.0713, 0.5283, 0.4604], ["Si", 0.1869, 0.686, 0.6159], ["Si", 0.4929, 0.871, 0.6895], ["O", 0.4022, 0.7548, 0.7723], ["Si", 0.7391, 0.0397, 0.4751], ["O", 0.3498, 0.5548, 0.7413], ["O", 0.3831, 0.3554, 0.456], ["O", 0.971, 0.8336, 0.7457], ["O", 0.1712, 0.4427, 0.5614], ["Ti", 0.6724, 0.9458, 0.6261], ["Si", 0.2436, 0.6938, 0.5314], ["Si", 0.6656, 0.0379, 0.6901], ["O", 0.9724, 0.0374, 0.8734], ["O", 0.7749, 0.0176, 0.5185], ["O", 0.3191, 0.9193, 0.8933], ["O", 0.2077, 0.1901, 0.6091], ["O", 0.849, 0.1922, 0.7707], ["Si", 0.057, 0.1334, 0.8851], ["O", 0.8255, 0.7363, 0.556], ["O", 0.8822, 0.2276, 0.6988], ["Si", 0.1107, 0.6213, 0.9384], ["O", 0.7516, 0.0221, 0.5906], ["Si", 0.3008, 0.469, 0.5541], ["Si", 0.3711, 0.8838, 0.5468], ["O", 0.3088, 0.6452, 0.6255], ["O", 0.047, 0.1566, 0.9303], ["O", 0.3645, 0.4575, 0.5958]]}, "definitions": "The barrier for holes is the channel's valence edge less the insulator's, and that for electrons is the insulator's conduction edge less the channel's. By our own rule, the glass's valence edge passes over one filled level for every 20 anions, which in oxides usually puts it 0.2 to 0.7 eV under the highest, and with nitrogen can put it further. Its conduction edge passes over up to as many empty levels that are spread over fewer than ten atoms.", "run_times": ["r²SCAN and HSE06 on the channel's crystal in our DFT code (8 atoms): 64 s on 16 vCPUs (AMD EPYC).", "melt, quench and vibrations of the glass with PET-MAD, 6 runs (116 atoms): 2,561 to 2,648 s each on 4 vCPUs (AMD EPYC).", "r²SCAN relaxation of the glass in our DFT code, 6 runs (116 atoms): 139 to 370 s each on 16 vCPUs (Intel Xeon).", "levels of the glass in our DFT code, once with HSE06 and twice with dielectric-dependent PBE0, 6 runs (116 atoms): 276 to 743 s each on 16 vCPUs (Intel Xeon).", "melt and quench of the insulator on the channel with PET-MAD, 10 runs (274 atoms): 931 to 1,778 s each on 16 vCPUs (AMD EPYC, Intel Xeon).", "r²SCAN relaxation of the stack in our DFT code, 10 runs (274 atoms): 431 to 976 s each on 16 vCPUs (AMD EPYC, Intel Xeon)."]}